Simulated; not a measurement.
{"formula": "K2TlPaF8", "space_group": "I-4m2", "property": "relaxed structure and formation energy", "method": {"name": "r²SCAN", "program": "dft", "known_error": "On compounds of Pa to Cm in our tests, with or without rVV10, it missed over 50 measured formation enthalpies by 0.07 to 0.08 eV per atom and 147 volumes by 2.2% on average. Its competing phases and elements may have used any of our builds. Put on one zero, their energies agreed within 0.13 meV per atom in nine of ten, but about one magnetic run in fifty ended in another state."}, "notes": ["A learned potential took the relaxation's first steps, and DFT finished it. No distortion of lower symmetry was looked for, except any that an order of spins or orbitals brings, so the crystal may be unstable against one.", "The values with spin–orbit coupling rest on a further run, with no atom moved. All the others leave it out. With Pa to Cm we haven't tested the coupling's effect on the formation energy against measurement, and it can differ much between functionals and between programs.", "The hull is built from a list of measured and predicted phases of these elements, in the same method. Most of those were relaxed by a learned potential and then loosely by DFT, which in a few left the potential's cell as it was.", "In our tests the cohesive energies of Th to Cm missed by up to 1 eV per atom.", "Without spin–orbit coupling, which lowers free atoms of Tl, Pb, Bi and Po, the cohesive energy is too high.", "A label such as K1 counts that element's sites, in the structure's order.", "The formation energy is relative to bcc K, hcp Tl, tetragonal Pa and F₂ molecules.", "Our list of phases has no other structure of this formula, so none was compared.", "Few compounds of Pa have been made, so a missing competing phase is likelier than usual.", "Protactinium has no stable isotope, so this crystal is radioactive.", "Where empty 5f levels set the gap, that in r²SCAN can be far narrower than a hybrid functional's, and we haven't tested it against measurement.", "With spin–orbit coupling a gap in r²SCAN is usually too narrow, so it needn't be nearer the real one than the gap without."], "values": {"formation_energy_eV_per_atom": -3.455, "energy_above_hull_meV_per_atom": 6, "cohesive_energy_eV_per_atom": 4.89, "band_gap_eV": 3.45, "gap_is_direct": false, "least_direct_gap_eV": 3.49, "density_g_per_cm3": 5.13, "volume_Å3_per_atom": 17.97, "magnetic_order": "none", "formation_energy_with_spin_orbit_eV_per_atom": -3.448, "band_gap_with_spin_orbit_eV": 3.21, "least_direct_gap_with_spin_orbit_eV": 3.24, "dimensions_of_bonding": 3, "is_polar": false, "nearest_neighbours_Å": {"Pa–F": 2.22, "K–F": 2.72, "Tl–F": 2.78}, "neighbours": {"K1": "8 F at 2.74 Å [distorted KF₈ cube]", "K2": "8 F at 2.72 Å [distorted KF₈ cube]", "Tl": "8 F at 2.78 Å [distorted TlF₈ cube]", "Pa": "8 F at 2.22 Å [PaF₈ cube]", "F": "1 Pa at 2.22 Å, 2 K at 2.72 and 2.74 Å and 1 Tl at 2.78 Å"}, "lowest_mixture_of_other_formulas": [{"formula": "K3PaF8", "space_group": "I4/mmm", "share_of_atoms": 0.667, "formation_energy_eV_per_atom": -3.665, "structure_is_by_analogy": true}, {"formula": "Tl2PaF7", "space_group": "C2/c", "share_of_atoms": 0.278, "formation_energy_eV_per_atom": -3.287, "structure_is_from": "Alexandria"}, {"formula": "TlF", "space_group": "Pbcm", "share_of_atoms": 0.056, "formation_energy_eV_per_atom": -1.882, "structure_is_from": "the Materials Project"}], "energy_above_that_mixture_meV_per_atom": 6}, "structure": {"cell": {"a": 5.959, "c": 12.144}, "sites": [["K", "2a", 0, 0, 0], ["K", "2c", 0, 0.5, 0.25], ["Tl", "2b", 0, 0, 0.5], ["Pa", "2d", 0, 0.5, 0.75], ["F", "16j", 0.2123, 0.2824, 0.8553]], "relaxed_in": "r²SCAN", "before_relaxation": {"source": "a calculated one from the Alexandria database", "space_group": "I-4m2", "cell": {"a": 6.061, "c": 12.273}, "sites": [["K", "2a", 0, 0, 0], ["K", "2c", 0, 0.5, 0.25], ["Tl", "2b", 0, 0, 0.5], ["Pa", "2d", 0, 0.5, 0.75], ["F", "16j", 0.2104, 0.2846, 0.8549]]}}, "notes_on_the_results": {"notes": ["Through its 8 F, Tl shares edges with 4 Pa. Through its 8 F, Pa shares edges with 4 Tl. That count leaves out K.", "No moments survive from a start with parallel spins.", "The band gap is indirect, from the zone-boundary point k = (0.5, 0.5, 0.5) to the zone-boundary point k = (0, 0, 1). The least direct gap lies at the zone-boundary point k = (0.5, 0.5, 0.5). Here k is in the reciprocal axes of the conventional cell."]}, "run_times": {"relaxation_and_ground_state": ["The learned potential PET-MAD, first guess at the structure, which DFT may not use (12 atoms): 12 s on 4 vCPUs (AMD EPYC).", "r²SCAN single point, 2 runs (12 atoms): 9 s (32 k-points) and 18 s (75 k-points, spin-polarised) on 4 vCPUs (Intel Xeon).", "r²SCAN relaxation (12 atoms, 75 k-points, 6 steps): 19 s on 4 vCPUs (Intel Xeon).", "r²SCAN relaxation (12 atoms, 200 k-points, 2 steps): 9 s on 16 vCPUs (Intel Xeon).", "r²SCAN single point with band energies, 2 runs (12 atoms, 75 k-points): 26 s (bands at 50 k-points) and 33 s (bands at 23 k-points) on 4 vCPUs (Intel Xeon).", "r²SCAN+SOC single point with band energies, 2 runs (12 atoms, 32 k-points): 12 s (bands at 11 k-points) and 30 s (with a search for the band edges over many further k-points) on 16 vCPUs (Intel Xeon).", "Together these used 21 vCPU-minutes."]}}